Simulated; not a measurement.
{"formula": "RuP2", "space_group": "Pnnm", "property": "relaxed structure and ground state", "method": {"name": "B3LYP", "program": "dft", "in_general": "The crystal is relaxed with density functional theory in a plane-wave PAW code, using B3LYP, a hybrid functional that was fitted to molecules, with a fifth of exact exchange, with spin. DFT starts from a learned potential's guess (PET-MAD or PET-OMat) where that lies near the starting structure, and from the starting structure too where the guess goes far. A few collinear magnetic orders are tried wherever a moment survives, and the relaxation keeps the starting symmetry unless such an order lowers it. All this is at 0 K, for perfectly ordered crystals, without zero-point energy, spin–orbit coupling, a Hubbard U or long-range dispersion forces. Here r²SCAN relaxes each crystal first and searches its magnetic orders. B3LYP then relaxes it again on a coarser k-mesh, and its energy is corrected to the usual mesh by the change that r²SCAN shows between the two. In HSE06, where we tested it, that leaves an error of about 2 meV per atom in an insulator, and up to 20 in a metal. Where both functionals give a crystal no moments and a gap of over 0.15 eV, and r²SCAN shows that the coarser mesh displaces its structure, that is corrected in the same way."}, "structure": {"cell": {"a": 5.144, "b": 5.962, "c": 2.936}, "sites": [["Ru", "2a", 0, 0, 0], ["P", "4g", 0.1632, 0.375, 0]], "relaxed_in": "B3LYP", "starting_structure": "a measured one from the Crystallography Open Database", "before_relaxation": {"space_group": "Pnnm", "cell": {"a": 5.117, "b": 5.892, "c": 2.871}, "sites": [["Ru", "2a", 0, 0, 0], ["P", "4g", 0.1617, 0.3727, 0]]}}, "values": {"volume_Å3_per_atom": 15.01, "density_g_per_cm3": 6.01, "formation_energy_eV_per_atom": -0.681, "band_gap_eV": 1.44, "least_direct_gap_eV": 2.12, "magnetic_order": "none"}, "measured": ["Measured at an unlisted temperature: a = 5.117 Å, b = 5.892 Å and c = 2.871 Å (Acta Chemica Scandinavica A 31, 253, 1977; COD 9009913). The relaxed volume is 4.0% larger. In the measured cell, the relaxed fractional coordinates put every atom within 0.02 Å of its measured place."], "notes_on_the_results": {"notes": ["Relaxed RuP₂: space group Pnnm, 6 atoms in the primitive cell, 15.01 Å³ per atom, 6.01 g/cm³", "Neighbours: Ru has 6 P at 2.39 Å and 2 Ru at 2.94 Å [RuP₆ octahedron, angles 76 to 104°]. P has 1 P at 2.24 Å and 3 Ru at 2.39 Å.", "Formation energy: −0.681 eV per atom, from hcp Ru (space group P6_3/mmc) and black P (space group Cmce; measured enthalpies start from red P or else from white P, which lies higher).", "Magnetism: no moments. No lower state with moments came from a search in r²SCAN, or from a start with high spins in B3LYP.", "r²SCAN had relaxed the crystal to 14.58 Å³ per atom.", "Band gap (B3LYP): 1.44 eV, indirect, from a point near k = (0.49, 0.5, 0.14) to a point near k = (0, 0, 0.21). The least direct gap is 2.12 eV, at a point near k = (0, 0.26, 0.24). On this structure r²SCAN's gap is 0.61 eV, and its least direct gap is 1.07 eV. Here k is in the reciprocal axes of the conventional cell."]}, "run_times": {"this_calculation": ["r²SCAN single point, 5 runs (6 atoms): from 6 s (108 k-points, spin-polarised) to 9 s (480 k-points) on 4 vCPUs (Intel Xeon), summing to 36 s.", "r²SCAN relaxation (6 atoms, 216 k-points, 6 steps): 11 s on 4 vCPUs (Intel Xeon).", "B3LYP single point, 3 runs (6 atoms): from 8 s (250 k-points) to 12 s (108 k-points, spin-polarised) on 16 vCPUs, summing to 31 s.", "B3LYP single point (6 atoms, 108 k-points, spin-polarised): 40 s on 16 vCPUs (Intel Xeon).", "B3LYP relaxation (6 atoms, 108 k-points, 6 steps): 27 s on 16 vCPUs (Intel Xeon).", "r²SCAN single point with band energies, 3 runs (6 atoms, 270 k-points): from 8 s (bands at 27 k-points) to 13 s (bands at 247 k-points) on 4 vCPUs (Intel Xeon), summing to 32 s.", "B3LYP single point with band energies (6 atoms, 250 k-points, bands at 7 k-points): 14 s on 16 vCPUs (AMD EPYC).", "Together these used 35 vCPU-minutes."]}}